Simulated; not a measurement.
{"material": "amorphous Al₆₁P₂₅Si₁₄ oxide", "family": "silicate glasses and oxynitrides", "design": {"base": "Al", "second": "Si", "second_percent": 14, "third": "P", "third_percent": 25, "fourth": null, "fourth_percent": 0, "nitrogen": 0}, "nominal_atomic_percent": {"Al": 21.63, "O": 64.54, "P": 8.87, "Si": 4.96}, "method": "The learned potential PET-MAD-S 1.6 cooled 6 melts of about 101 atoms (starting temperature 3400 to 4200 K) at 74 to 92 K/ps, with its pressure corrected to DFT's, to 45% of their starting temperature, and then to 300 K in a few ps. r²SCAN+rVV10 then relaxed each glass's atoms and volume at 0 K. Springs kept the hot anions from pairing. So fast a quench leaves more disorder than a real glass has, and the composition may really crystallise or unmix. VASP then calculated the cells in r²SCAN+rVV10 at one k-point, without spin. A cell counts as relaxed if no force is over 0.15 eV/Å. A learned potential proposes how the ions follow a strain or a field, and directions in which it slides are pinned. That can leave one cell's modulus a fifth too high. The moduli are Voigt's averages, an upper bound. Neighbours are counted within 1.32 times the cation's usual distance to its three nearest anions, and their means are over the cations. The mean bond length averages each kind of bond's median. The formation energy is from the elements' crystals and molecules, whose runs had their own cutoff and k-meshes, with no correction. The electrons' responses are plain r²SCAN's. The spectrum is of independent electrons on a finer mesh, with the empty bands raised by HSE06's shift. Tauc's line is fitted where α is 30,000 to 200,000 per cm, and no gap is given where it ends well below the cells' lowest transitions. The index is at 633 nm, from ε∞ in a finite field, with that spectrum's dispersion.", "check_against_measurements": {"summary": "Against measurements on dense films and bulk glasses of oxides and oxynitrides, this method's mean error, and its root-mean-square error in a change, were: density 1% low and 5% (45 cases); Young's modulus 18% low and 21% (29 cases); index 1% high and 3% (34 cases); dielectric constant κ 3% low and 37% (76 cases); Tauc gap 13% low and 23% (31 cases, and 1 with no value). Over amorphous materials of all sorts, they were 1% high and 2% for 50 bond lengths, and 1% high and 13% for 53 coordination numbers. No formation energy or thermal conductivity was compared.", "properties": {"density": {"bar": "met", "least_change_taken_as_resolved": "12%"}, "Young's modulus": {"bar": "missed, with an error in a change of 21% (23% among films), against a bar of 11% and 64% for predicting no change", "least_change_taken_as_resolved": "26%"}, "refractive index": {"bar": "missed, with an error in a change of 4.1% among films, against a bar of 3.5% and 19% for predicting no change", "least_change_taken_as_resolved": "7%"}, "dielectric constant κ": {"bar": "missed, with an error in a change of 37% (45% among films), against a bar of 15% and 90% for predicting no change", "least_change_taken_as_resolved": "45%"}, "Tauc gap": {"bar": "missed, with an error in a change of 23%, against a bar of 9% and 39% for predicting no change", "least_change_taken_as_resolved": "26%"}, "mean bond length": {"bar": "missed, with an error in a change of 2.7% among films, against a bar of 2% and 22% for predicting no change", "least_change_taken_as_resolved": "4%"}, "mean coordination number": {"bar": "missed, with an error in a change of 13% (15% among films), against a bar of 10% and 69% for predicting no change", "least_change_taken_as_resolved": "17%"}}}, "density_g_per_cm3": {"mean": 2.725, "standard_error": 0.073, "cells": 6}, "youngs_modulus_gpa": {"mean": 96.23, "standard_error": 7.935, "cells": 6}, "refractive_index": {"mean": 1.565, "standard_error": 0.016, "cells": 4}, "static_dielectric_constant": {"mean": 5.653, "standard_error": 0.332, "cells": 4}, "tauc_gap_ev": {"mean": 6.554, "standard_error": 0.026, "cells": 4}, "mean_coordination": {"mean": 4.248, "standard_error": 0.05, "cells": 6}, "mean_bond_length_angstrom": {"mean": 1.705, "standard_error": 0.007, "cells": 6}, "formation_energy_ev_per_atom": {"mean": -2.95, "standard_error": 0.007, "cells": 6}, "reuss_lower_bound_on_youngs_modulus_gpa": 86.855, "neighbours": {"Al": {"O": {"number": 4.408, "median_distance_angstrom": 1.79}}, "O": {"Al": {"number": 1.469, "median_distance_angstrom": 1.79}, "P": {"number": 0.554, "median_distance_angstrom": 1.524}, "Si": {"number": 0.308, "median_distance_angstrom": 1.625}}, "P": {"O": {"number": 4.0, "median_distance_angstrom": 1.524}}, "Si": {"O": {"number": 4.0, "median_distance_angstrom": 1.625}}}, "spectrum": {"note": "Near and below the gap it includes the defect states that so fast a quench leaves.", "photon_energy_ev": [5.6, 6.1, 6.6, 7.1, 7.6, 8.1, 8.6, 9.1, 9.6], "epsilon_2": [0.001, 0.006, 0.022, 0.064, 0.15, 0.308, 0.474, 0.663, 0.922]}, "notes_on_the_results": {"remarks": ["HSE06's highest filled and lowest empty levels at Γ, which may be a defect's, lie 5.58, 5.76, 6.21, 5.98 eV apart in the cells. It puts the six levels on each side of the gap 1.16 eV further apart, on average, than r²SCAN does.", "Tauc's line is fitted to the cells' mean r²SCAN spectrum of independent electrons, raised by that much, where α is 30,000 to 200,000 cm⁻¹. α first reaches 10,000 cm⁻¹ at 7.00 eV and 100,000 cm⁻¹ at 8.45 eV.", "The cells' own indices are 1.562, 1.581, 1.521, 1.594, and those cells' mean density is 2.722 g/cm³."]}, "run_times": ["melt and quench on the learned potential PET-MAD-S 1.6 (with VASP's single points, to correct its pressure), 6 runs (99 to 104 atoms): 5,764 to 6,288 s each on 4 vCPUs (AMD EPYC).", "r²SCAN+rVV10 relaxation in VASP, 6 runs (99 to 104 atoms): 191 to 401 s each on 16 vCPUs (AMD EPYC, Intel Xeon).", "r²SCAN response to a field in VASP, 4 runs (99 to 104 atoms): 977 to 1,366 s each on 16 vCPUs (AMD EPYC).", "r²SCAN+rVV10 force constants in VASP, 4 runs (99 to 104 atoms): 395 to 667 s each on 16 vCPUs (AMD EPYC, Intel Xeon).", "r²SCAN+rVV10 elastic constants in VASP, 6 runs (99 to 104 atoms): 562 to 1,128 s each on 16 vCPUs (AMD EPYC, Intel Xeon).", "HSE06 levels in VASP, 4 runs (99 to 104 atoms): 111 to 160 s each on 16 vCPUs (AMD EPYC, Intel Xeon).", "r²SCAN optical spectrum in VASP, 4 runs (99 to 104 atoms): 382 to 543 s each on 16 vCPUs (AMD EPYC, Intel Xeon)."]}